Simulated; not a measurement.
{"formula": "Zr3Sn", "space_group": "Pm-3n", "property": "Raman spectrum", "method": {"name": "harmonic modes at Γ, from force constants by displacements in r²SCAN", "program": "The DFT code, with our own scripts for the modes and their symmetries", "known_error": "In our tests on 8 metals, half of 23 measured Raman lines were met within 2.1%, but three were 13 to 15% off."}, "notes": ["The lines' areas aren't calculated.", "Scattering by magnons is left out.", "The k-points can move a metal's low modes far: in our tests a denser mesh raised one by half in one metal, and made a large imaginary one real in another.", "The values leave out spin–orbit coupling."], "caution": "Some of these results are doubtful; see the notes after them.", "values": {"lines_allowed_by_symmetry": 2, "strongest_line_cm-1": null, "strongest_line_percent_of_area": null, "strongest_line_efficiency_1e-9_per_cm_per_sr": null, "total_efficiency_1e-9_per_cm_per_sr": null, "lines": [{"frequency_cm-1": 130, "symmetry": "T2g", "kinetic_energy_and_motion": "Zr 100%"}, {"frequency_cm-1": 227, "symmetry": "Eg", "kinetic_energy_and_motion": "Zr 100%"}], "optical_modes_by_where_symmetry_allows_them": {"Raman": "Eg + T2g", "infrared": "2T1u", "neither Raman nor infrared": "A2g + T1g + 2T2u"}}, "structure": {"cell": {"a": 5.637}, "sites": [["Zr", "6c", 0.25, 0, 0.5], ["Sn", "2a", 0, 0, 0]], "relaxed_in": "r²SCAN", "starting_structure": "a calculated one from the Materials Project"}, "ground_state": {"method": "r²SCAN", "program": "dft", "energy_above_hull_meV_per_atom": 24, "magnetic_order": "ferromagnetic"}, "notes_on_the_results": {"notes": ["In r²SCAN the crystal has no gap, so any laser would be in resonance.", "A separate calculation of its harmonic spectrum, by frozen waves, found no imaginary mode at its own wavevectors.", "The remaining notes are on the crystal's structure and ground state.", "DFT often gives a metal weak moments that the real one lacks, so this one's may not be real."]}, "run_times": {"this_property": ["r²SCAN finite-difference Γ-point phonons with their ground state (8 atoms, 500 k-points, spin-polarised): 87 s on 16 vCPUs (AMD EPYC)."]}}